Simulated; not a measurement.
{"material": "amorphous Ge₃₉As₂₉Te₃₂", "nominal_atomic_percent": {"As": 29.0, "Ge": 39.0, "Te": 32.0}, "how_its_cells_were_made": "A learned potential (a NEP) cooled 6 melts of about 100 atoms (starting temperature 1200 K) at 0.7 K/ps, under 0.3 GPa, and another, PET-MAD, annealed them. VASP, in r²SCAN+rVV10 without spin, then relaxed each glass's atoms and volume at 0 K. The melts were cooled under a load, which was chosen to bring six trial glasses near their measured densities. So fast a quench leaves more disorder than a real glass has, and the composition may really crystallise or unmix.", "cell": "Number 2 of 6. One cell's values scatter about the glass's.", "atoms_in_the_cell": {"As": 30, "Ge": 40, "Te": 33}, "structure": {"method": "A learned potential's quench, last relaxed in r²SCAN+rVV10 by our DFT code.", "cubic_cell_side_angstrom": 14.434, "positions_angstrom": {"As": [[3.01, 6.43, 4.33], [4.88, 0.13, 1.8], [10.36, 9.71, 8.28], [4.94, 1.67, 6.71], [2.58, 14.15, 4.28], [4.64, 13.92, 5.53], [7.16, 8.68, 6.47], [10.01, 7.89, 4.72], [0.38, 5.0, 6.72], [8.27, 12.74, 11.64], [5.71, 0.76, 13.01], [6.77, 4.49, 11.68], [6.3, 0.25, 3.82], [2.33, 10.68, 6.58], [6.43, 4.69, 9.2], [0.37, 3.17, 13.12], [10.82, 6.68, 2.74], [3.03, 4.62, 1.49], [3.64, 2.84, 14.35], [3.87, 10.15, 8.41], [14.27, 3.57, 8.67], [12.56, 5.37, 5.92], [5.89, 2.1, 0.66], [8.33, 5.88, 8.1], [2.85, 2.92, 6.35], [12.76, 4.23, 12.27], [5.37, 13.51, 10.3], [2.85, 5.78, 9.26], [12.47, 0.15, 1.31], [13.9, 5.33, 10.37]], "Ge": [[5.11, 6.74, 9.28], [1.17, 9.61, 2.26], [13.06, 5.97, 3.58], [11.88, 10.28, 3.56], [7.1, 9.67, 10.3], [11.66, 3.04, 6.61], [2.74, 8.24, 6.09], [11.89, 2.47, 10.71], [5.89, 11.49, 8.96], [4.36, 4.01, 12.24], [2.83, 9.53, 10.68], [4.48, 7.82, 2.83], [3.08, 11.9, 14.02], [7.33, 2.03, 11.61], [0.71, 7.16, 2.68], [12.86, 12.89, 6.22], [10.75, 9.69, 10.74], [8.32, 8.34, 8.6], [1.43, 0.85, 6.12], [12.04, 13.3, 10.71], [7.09, 13.31, 13.75], [9.3, 12.01, 8.93], [0.02, 10.77, 7.73], [8.79, 10.52, 5.56], [10.7, 13.28, 0.29], [13.91, 12.5, 0.71], [4.91, 8.05, 7.22], [11.51, 7.56, 6.8], [13.87, 1.04, 13.91], [1.3, 7.06, 7.74], [0.64, 4.52, 0.73], [7.0, 8.15, 3.07], [2.28, 3.44, 8.7], [4.0, 0.32, 8.66], [8.37, 10.05, 0.0], [11.89, 6.36, 9.31], [8.75, 10.37, 12.01], [10.3, 13.78, 12.36], [3.21, 1.73, 2.86], [7.83, 6.67, 5.04]], "Te": [[13.4, 0.96, 5.2], [1.6, 14.18, 0.43], [14.07, 6.84, 0.24], [13.94, 0.53, 11.29], [9.58, 4.37, 2.63], [13.46, 9.06, 5.77], [11.17, 13.87, 8.27], [4.89, 5.43, 5.97], [5.59, 2.78, 4.02], [2.9, 12.18, 11.36], [3.21, 2.03, 10.68], [9.41, 3.19, 5.11], [14.27, 11.69, 3.25], [7.9, 7.59, 0.64], [10.18, 4.25, 9.05], [7.45, 12.5, 7.03], [4.14, 6.76, 0.44], [1.53, 13.81, 8.29], [2.41, 5.78, 11.85], [5.83, 11.14, 0.03], [7.29, 10.76, 3.36], [10.95, 7.29, 11.6], [11.0, 10.68, 0.62], [3.57, 10.27, 3.02], [10.72, 12.56, 4.54], [0.06, 8.63, 9.41], [9.87, 1.95, 12.63], [1.26, 10.0, 14.07], [12.97, 11.0, 11.38], [7.39, 0.97, 9.29], [5.31, 8.2, 11.52], [13.69, 3.58, 2.72], [8.52, 14.12, 1.35]]}}, "density": {"method": "The volume that VASP's r²SCAN+rVV10 gave after the learned potential's quench.", "known_error": "It was about 4% under the measured density in 32 chalcogenide glasses and films.", "g_per_cm3": 5.17}, "thermal_conductivity": {"method": "Calculated by the harmonic theory of Allen and Feldman, in r²SCAN+rVV10 without spin, by our plane-wave PAW DFT code. That relaxed the cell's atoms again at its volume, to 0.003 eV/Å, and found its force constants by perturbation theory, at 300 eV and Γ. They were interpolated to 4×4×4 wavevectors. The long-ranged forces of the Born charges are left out in this cell, where the filled and empty levels at that k-point, which may be a defect's, lie within 0.5 eV, and the levels there are smeared by 0.05 eV. A mode's diffusivity sums its couplings to the others by the heat flux, and we gave that sum's delta function a Gaussian's standard deviation of 0.38 meV, which is four spacings of the lower half of the modes. The modes have Bose–Einstein statistics, and the structure is frozen at every temperature. Anharmonicity, the long free paths of sound waves, any electrons' heat and a film's interfaces are left out.", "known_error": "It usually reads low, and it failed its check on changes. For about 35 chalcogenide glasses and films at room temperature, it gave a median of about 0.75 of the measured value, and 0.6 to 1.15 for eight in ten. Most bulk selenides read about 0.7, as did Ge₂Sb₂Te₅, the best-measured film, while one laboratory's films and two Te-rich glasses mostly read high. It followed the changes among bulk Ge–Ga–Se glasses, but among like tellurides it did worse than assuming none. Other temperatures are unchecked, and many such glasses soften or crystallise below 600 K.", "at_300_k_w_per_m_k": 0.164, "along_x_y_and_z_at_300_k_w_per_m_k": [0.167, 0.153, 0.172], "by_temperature_w_per_m_k": {"100 K": 0.148, "150 K": 0.157, "200 K": 0.161, "250 K": 0.163, "300 K": 0.164, "400 K": 0.165, "500 K": 0.166, "600 K": 0.166}}, "run_times": ["r²SCAN+rVV10 relaxation, perturbation theory and Allen–Feldman sums in our DFT code (103 atoms): 1,083 s on 16 vCPUs (AMD EPYC)."]}